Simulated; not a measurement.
{"formula": "MoSb", "space_group": "P4/nmm", "property": "Bader charges", "method": {"name": "r²SCAN+rVV10, with Bader's analysis of the density", "program": "our DFT code", "known_error": "In our tests on over 100 crystals, our DFT code's and VASP's mean charges of an element differed by 0.01 e in the median, and by about 0.3 e at most, in perchlorates, where our DFT code's match a calculation with all the electrons."}, "notes": ["A Bader charge is not an oxidation state: in a salt it's usually smaller, and in an alloy it also counts how the atoms share the space.", "Our own script averages the atoms' charges, and gives any maximum of the density on a bond between two like atoms of a non-metal or metalloid to those atoms.", "Electrons between the atoms, as in an electride, count as an atom's unless the density has a maximum there.", "The values leave out spin–orbit coupling."], "values": {"mean_charges_e": {"Mo": 0.12, "Sb": -0.12}, "mean_basin_volumes_Å3": {"Mo": 16.1, "Sb": 25.9}}, "structure": {"origin_choice": 2, "cell": {"a": 3.228, "c": 8.054}, "sites": [["Mo", "2c", 0.25, 0.25, 0.0844], ["Sb", "2c", 0.25, 0.25, 0.6927]], "relaxed_in": "r²SCAN+rVV10", "starting_structure": "a calculated one from the Alexandria database"}, "ground_state": {"method": "r²SCAN+rVV10", "program": "our DFT code", "energy_above_hull_meV_per_atom": 115, "magnetic_order": "none"}, "run_times": {"this_property": ["Our DFT code, r²SCAN+rVV10 single point with Bader charges (4 atoms, 2,560 k-points): 16 s on 4 vCPUs (AMD EPYC)."]}}